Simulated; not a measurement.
{"film": "amorphous In–Ga–Zn oxide (In:Ga:Zn = 1:2:1)", "defect": "a proton", "series": "Protons in whole cells of amorphous In–Ga–Zn oxides, from film to film", "method": "Plane-wave PAW DFT in our DFT code, at the one k-point (¼, ¼, ¼) and at the film's own fixed lattice. r²SCAN found the structures, with the middle of a smooth cutoff at 330 eV in the searches and then at 540 eV. HSE06, DD-PBE0 and HISS are single points at those structures, at 510 eV. DD-PBE0 has 1/ε∞ = 0.287 of exact exchange, by the film's calculated ε∞, and HISS is a double range-separated hybrid. An even number of electrons was relaxed without spin, and then tested for a lower magnetic state in r²SCAN, but not in the hybrids. \"HSE06, relaxed\" has each structure converged again in HSE06. The search alone was at the k-point (½, ½, ½). A site is named by the metals about its O in the perfect film. The proton was relaxed from three starts on every O, and from more on the lower ones, with no anneal of the film. The hydride was relaxed in holes throughout the cell, and again about the lowest. A minimum or a hop wasn't kept if its atoms that move over 0.5 Å are 20 or more, and form a chain across the cell, and so join their own images. A glass can relax for good when it's disturbed. So at low or limiting minima the defect was undone and the film relaxed, and any gain of over 0.05 eV was added back there, and at each minimum that is nearer to that film than to the first. That test can miss a gain, so a low site may still owe some of its depth to one. It can also find a gain that a form hadn't taken, which puts that form too high. At −1, H was also searched throughout the cell as a hydroxyl beside two electrons that metals trap, mostly by drawing two metals together as the O between them made way. That search was at (¼, ¼, ¼), and passed over any form whose undoing left the glass itself lower. Each such form has its own correction for images. It had no hops, so how fast it arises is unknown. Hops between those minima were then tried in rounds, the likeliest to carry the flow first, by nudged elastic bands or from guessed saddles, and each saddle was converged and relaxed down both sides. It gets the lesser of their gains, and lies no lower than either. A converged elastic band also joins its own ends, at its top, and a low one that failed to was run longer, with twice the images. A band can step over a narrow saddle or a gain, or pass through a minimum or a hop that spans the cell, and so may join its ends too low. The search paired only minima whose O lie within 3.5 Å in the perfect film, and tried at most two hops between two O. But the film can shift two O together, so a last stage also allowed pairs whose O lie further apart, and any hop that was guessed to be low. It tried those that were likely to lower the way across, in up to six rounds. The long-range barrier is the top of the lowest way that was found from a site to its own periodic image, over the cell's lowest site, without the zero-point energy. The diffusivity D is that of one defect in equilibrium on the whole periodic network, as the mean of three axes. The search aims at the lowest way in any direction, so D is often that of one channel, which repeats from cell to cell. Rates are from harmonic transition-state theory with quantum modes and no thermal expansion, times Skodje and Truhlar's tunnelling factor for a parabolic barrier. A prefactor is one saddle's rate divided by exp(−barrier/kT), so it includes the zero-point energy, which the barrier leaves out. Every method's rate has r²SCAN's prefactor, in which any other mode within 15 cm⁻¹ of zero counts as 15. The modes are the whole cell's, at the search's settings. A site's share of the time includes its vibrations' free energy, and a rate from the lowest site counts only for that site's share. Only the sites and saddles that matter most were converged at 540 eV, and have their own hybrids and modes. The rest keep the search's energies, moved as those moved on average, though a hybrid can reorder them by a few tenths of an eV. A linear fit of ours, of the hybrids' energies to interatomic distances, then picked any further minima of charge +1 that a hybrid might put under the lowest, and up to three of those were converged too. One was passed over if it lay in another relaxed film, or if its own or a neighbour's undoing showed a gain in r²SCAN, or by that fit one of over half its depth in a hybrid. No value is the fit's. It also picked saddles to converge, where their assumed heights made a hybrid's way across seem too low or too high. A step's free energy is never taken as lower than that of either end. Where unconverged minima more than halved D in that way, the weightiest were converged too. A missed hop would make D too low, and a missed deeper site too high. A real film also has rarer and deeper sites than one cell, and other defects that trap, so fewer defects should move more slowly there. A formation energy has the Fermi level at the same method's conduction edge, with the atoms at rest, counts O from ½O₂ and H from ½H₂, and has Kumagai and Oba's correction for a charge's images, as the mean over the cell's converged structures at that charge. The level is the Fermi level at which the lowest forms that were found at the two charges tie, wherever they lie in the cell. It's counted from that edge, so one in the gap is negative. D at the edge is for the Fermi level at the conduction edge, if the proton freely becomes the cell's lowest hydride or, where that was searched, its lowest hydroxyl beside two trapped electrons, which are assumed not to move. It counts H's own three modes in each. A hydride can in fact hop, which may raise it by several decades where the (+1/−1) level is in the gap, while a lower form at −1 would lower it. In, Ga and Zn count as bonded to O within 2.65, 2.35 and 2.5 Å, and to H within 2.45, 2.2 and 2.25. A bond to O is broken or made if it passes that by 0.15 Å on both sides.", "film's_making": "The film is modelled by 8 cubic, periodic and stoichiometric cells of 171 atoms, with no surface and no hydrogen of their own. A learned potential cooled each from a melt, at 10 K/ps from 1,900 to 700 K, at no pressure. r²SCAN relaxed the cells to zero pressure, though a cube keeps a shear stress of about 1 GPa, and aged them: it put a vacancy (neutral, and +2) or a proton at each O, or a hydride beside each metal atom, relaxed, undid that and relaxed again, and kept any form that was over 0.04 eV lower with no O–O or metal–metal bond. A wider search can still find lower ones. A sputtered or ALD film isn't made so, and its structure may differ.", "known_errors": "In six cells of different compositions, r²SCAN's search went on with more starts at every O and about 70% more hops, but within its limits on which minima it pairs. That moved the barrier by at most 0.04 eV (3%), and D at 300 °C by at most 0.4 of a decade. An anneal by a learned potential, of 32 ps at up to 900 K, then led to a deeper site in two, by 0.12 and 0.18 eV (9 and 15% of the barrier, and about a decade in D), or in all six, by up to 0.5, if changes that span the cell count. In 14 cells the lowest site and the two weightiest saddles were converged again in a cell eight times as large, in r²SCAN at the lower cutoff and with no new search. The heights of 27 saddles moved by 0.12 eV (root mean square; 9% of the mean barrier), and by up to 0.3, while 1 didn't converge. None of those cells was of lowered density. Some of a site's depth in a hybrid may be a gain of the film's that r²SCAN lacks. The remaining tests were of single hops in such films. At the full cutoff and with opposite finite differences, 12 hops' r²SCAN prefactors moved by 0.08 of a decade (root mean square; 20%), but the harmonic approximation itself wasn't tested. At the same structures, 31 r²SCAN barriers differed in VASP by 0.05 eV (root mean square; 6%). Against the RPA at the same structures, 36 barriers of defects with H were on average 12% lower in r²SCAN, and 7 to 8% in HSE06 and DD-PBE0, while HISS's scattered by 12%. For 24 of bare vacancies, the root mean square difference was 5% in HSE06 and DD-PBE0, 10% in r²SCAN and 14% in HISS.", "lab_check": "For H⁺ in crystalline In₂O₃, HSE06's diffusivity at 450 °C was 6 times the measured one, within our bar of 30 times, but its activation energy was 44% (0.21 eV) too high, which misses our bar of 25%. In amorphous InGaZnO₄, HSE06's diffusivity (a geometric mean of eight cells) was off from four measured ones by a factor of 12 (from the logarithms' root mean square), within the bar of 30, being about 12 times too low at 100 °C and 19 times too high at 400. Its activation energy was 54% (0.44 eV) over the slope through those four, which misses the bar of 25%, and the other methods' were 46 to 68% over. The search was widened after the first comparison, in which HSE06 had a factor of 14 and 61%. The four are from one study, by way of a later paper's figure, of films rich in H whose ratio we took to be 1:1:1, and don't lie on one line: deuterium's slope up to 200 °C is 0.89 eV, and H's from 300 °C is 1.29. In crystalline ZnO, where we set no bar as measured slopes disagree, HSE06's diffusivity at 300 °C was about 85 times two measured ones, which traps may lower. Models of films' anneals and transistors' drift that were built on like calculations have missed their tests against measurements.", "cell": {"name": "cell 7", "atoms": "In18 Ga36 Zn18 O99", "side_Å": 12.81, "film's_density_g/cm³": 5.66, "defects_per_cm³": "5e+20"}, "search": "444 relaxations and 400 tried hops (40 of them in the last stage) gave 365 minima and 260 saddles that were kept. Of those, 7 sites and 14 tops were converged at 540 eV and kept, which in r²SCAN at 300 °C have 89% of the defect's time and 80% of the resistance. The main ones are given.", "lowest_sites": [{"site": "O 159 (Ga2Zn)", "hydrogen": [{"nearest_O_Å": 1.001, "next_O_Å": 1.65, "between_those_O_Å": 2.62, "nearest_O's_metals": "Ga at 1.89 Å (5 O), Ga at 2.05 Å (5 O)", "Bader_charge_e": 0.62}], "film's_change": {"furthest_move": "Ga by 0.52 Å", "move_over_0.5_Å": "1 Ga", "bonds_broken": "1 Zn–O", "bonds_made": "1 Ga–O"}, "over_the_lowest_eV": {"r²SCAN": 0.0, "HSE06": 0.0, "DD-PBE0": 0.0, "HISS": 0.0, "HSE06, relaxed": 0.0}, "share_of_the_defect's_time_in_r²SCAN": {"100 °C": "6%", "400 °C": "4%"}}, {"site": "O 148 (InGaZn)", "hydrogen": [{"nearest_O_Å": 0.982, "next_O_Å": 1.83, "between_those_O_Å": 2.72, "nearest_O's_metals": "Ga at 1.96 Å (4 O), Zn at 2.08 Å (5 O), Zn at 2.27 Å (5 O)", "Bader_charge_e": 0.62}], "film's_change": {"furthest_move": "In by 1.65 Å", "move_over_0.5_Å": "1 In, 1 Zn, 1 Ga and 1 O", "bonds_broken": "2 In–O, 1 Ga–O and 1 Zn–O", "bonds_made": "2 In–O, 2 Ga–O and 4 Zn–O"}, "over_the_lowest_eV": {"r²SCAN": 0.03, "HSE06": 0.2, "DD-PBE0": 0.25, "HISS": 0.47, "HSE06, relaxed": 0.21}, "share_of_the_defect's_time_in_r²SCAN": {"100 °C": "67%", "400 °C": "43%"}}], "lowest_way_across_in_r²SCAN": {"steps": 30, "sites": "O 119 (InGaZn), O 145 (InGaZn), O 74 (InGa2), O 105 (Ga3Zn), O 74 (InGa2), O 92 (InGaZn2), O 86 (Ga2Zn), O 148 (InGaZn), O 151 (InGa2), O 148 (InGaZn), O 144 (In3Zn), O 104 (InGaZn), O 90 (In2Ga), O 147 (Ga2Zn), O 112 (In2Ga), O 134 (InGaZn), O 119 (InGaZn)"}, "limiting_steps": [{"step": "the proton moves to another O", "top": "a saddle", "sites": ["InGa2", "Ga3Zn"], "H_moves_Å": 1.58, "film's_change": {"furthest_move": "Ga by 0.54 Å", "move_over_0.5_Å": "1 Ga", "bonds_broken": "1 Ga–O"}, "hydrogen": [{"nearest_O_Å": 1.187, "next_O_Å": 1.23, "between_those_O_Å": 2.36, "nearest_O's_metals": "Ga at 1.86 Å (4 O), Ga at 2.01 Å (5 O), In at 2.24 Å (5 O)", "Bader_charge_e": 0.6}], "atoms_within_3.5_Å_of_the_moving_H_xyz": "H 0.00 0.00 0.00; O -0.45 0.41 -1.02; O 0.10 -0.07 1.22; Ga -1.74 0.87 0.45; Ga 1.94 0.15 0.85; O 1.97 -1.16 -0.46; Ga -0.89 -1.21 -1.82; O -0.57 -2.39 -0.45; Zn -0.11 -2.08 1.50; O 2.28 1.63 -0.19; In 0.98 1.95 -1.79; O -3.08 -0.19 -0.25; O -1.88 2.58 -0.16; O -2.18 0.99 2.28; O 0.47 -1.50 -3.02; Ga 2.43 -1.02 -2.24", "imaginary_wavenumber_cm⁻¹": 700, "over_the_lowest_site_eV": {"r²SCAN": 1.28, "HSE06": 1.27, "DD-PBE0": 1.28, "HISS": 1.31, "HSE06, relaxed": 1.27}, "prefactor_from_r²SCAN's_lowest_site_THz": {"100 °C": 450.0, "200 °C": 230.0, "300 °C": 150.0, "400 °C": 110.0}, "share_of_the_network's_resistance_in_r²SCAN": {"100 °C": "22%", "400 °C": "6%"}, "sets_the_barrier_in": ["HSE06", "DD-PBE0", "HISS", "HSE06, relaxed"]}, {"step": "the proton moves to another O", "top": "a saddle", "sites": ["InGa2", "Ga3Zn"], "H_moves_Å": 1.6, "film's_change": {"furthest_move": "Ga by 0.53 Å", "move_over_0.5_Å": "1 Ga", "bonds_broken": "1 Ga–O", "bonds_made": "1 Zn–O"}, "hydrogen": [{"nearest_O_Å": 1.177, "next_O_Å": 1.24, "between_those_O_Å": 2.36, "nearest_O's_metals": "Ga at 1.87 Å (4 O), Ga at 2.00 Å (5 O), In at 2.26 Å (5 O)", "Bader_charge_e": 0.6}], "atoms_within_3.5_Å_of_the_moving_H_xyz": "H 0.00 0.00 0.00; O -0.45 0.41 -1.01; O 0.10 -0.07 1.23; Ga -1.75 0.88 0.44; Ga 1.95 0.16 0.87; O 1.98 -1.16 -0.45; Ga -0.91 -1.21 -1.81; O -0.55 -2.40 -0.47; Zn -0.10 -2.07 1.48; O 2.29 1.63 -0.18; In 1.00 1.98 -1.75; O -3.08 -0.19 -0.28; O -1.87 2.59 -0.20; O -2.18 0.99 2.27; O 0.43 -1.42 -3.04; Ga 2.41 -1.01 -2.24", "imaginary_wavenumber_cm⁻¹": 683, "over_the_lowest_site_eV": {"r²SCAN": 1.31, "HSE06": 1.31, "DD-PBE0": 1.31, "HISS": 1.33, "HSE06, relaxed": 1.31}, "prefactor_from_r²SCAN's_lowest_site_THz": {"100 °C": 830.0, "200 °C": 420.0, "300 °C": 280.0, "400 °C": 210.0}, "share_of_the_network's_resistance_in_r²SCAN": {"100 °C": "17%", "400 °C": "7%"}}, {"step": "the proton turns on its O", "top": "a saddle", "sites": ["InGaZn"], "H_moves_Å": 2.34, "film's_change": {"furthest_move": "O by 0.32 Å"}, "hydrogen": [{"nearest_O_Å": 0.953, "next_O_Å": 2.4, "between_those_O_Å": 2.88, "nearest_O's_metals": "Ga at 1.86 Å (4 O), Zn at 1.99 Å (4 O)", "Bader_charge_e": 0.54}], "atoms_within_3.5_Å_of_the_moving_H_xyz": "H 0.00 0.00 0.00; O 0.73 -0.02 -0.61; In -1.02 0.21 1.98; O 0.15 1.90 1.45; Zn -0.06 0.67 -2.30; Ga 2.39 0.65 -0.13; O -1.40 -1.72 1.19; O -1.83 -0.46 -2.20; O -2.73 0.79 0.96; O 0.86 -0.36 2.89; O -0.45 2.51 -1.84; O 1.00 -2.52 -1.76; O 3.14 -1.01 0.30; In -1.24 -2.59 -1.67; O 2.60 1.51 -1.76; Ga 1.73 1.34 2.72", "imaginary_wavenumber_cm⁻¹": 631, "over_the_lowest_site_eV": {"r²SCAN": 1.26, "HSE06": 1.2, "DD-PBE0": 1.19, "HISS": 1.18, "HSE06, relaxed": 1.21}, "prefactor_from_r²SCAN's_lowest_site_THz": {"100 °C": 44.0, "200 °C": 44.0, "300 °C": 45.0, "400 °C": 47.0}, "share_of_the_network's_resistance_in_r²SCAN": {"100 °C": "12%", "400 °C": "12%"}, "sets_the_barrier_in": ["r²SCAN"]}], "long-range_barrier_eV": {"r²SCAN": 1.26, "HSE06": 1.27, "DD-PBE0": 1.28, "HISS": 1.31, "HSE06, relaxed": 1.27}, "its_range_across_methods": {"eV": 0.05, "percent_of_their_mean": 4}, "that_barrier_plus_the_lowest_site's_formation_energy_eV": {"r²SCAN": 0.39, "HSE06": 0.57, "DD-PBE0": 1.01, "HISS": 0.96, "HSE06, relaxed": 0.6}, "level_(+1/−1)_between_the_lowest_forms,_with_H⁻_alone_at_−1,_from_the_conduction_edge_eV": {"r²SCAN": 0.73, "HSE06": 0.53, "DD-PBE0": 0.08, "HISS": 0.15, "HSE06, relaxed": 0.5}, "that_level_with_the_lower_of_H⁻_and_a_hydroxyl_beside_two_trapped_electrons_eV": {"r²SCAN": 0.73, "HSE06": 0.52, "DD-PBE0": 0.08, "HISS": 0.15, "HSE06, relaxed": 0.49}, "methods_agree_on_that_one's_sign": true, "diffusivity": {"100 °C": {"log10_of_D_in_cm²/s": {"r²SCAN": -17.6, "HSE06": -16.7, "DD-PBE0": -16.6, "HISS": -16.7, "HSE06, relaxed": -16.7}, "range_in_decades": 1.0, "log10_of_D_at_the_edge": {"r²SCAN": -17.6, "HSE06": -16.7, "DD-PBE0": -16.7, "HISS": -16.7, "HSE06, relaxed": -16.7}, "proton's_over_deuteron's_in_r²SCAN": 2.8}, "200 °C": {"log10_of_D_in_cm²/s": {"r²SCAN": -14.2, "HSE06": -13.5, "DD-PBE0": -13.5, "HISS": -13.5, "HSE06, relaxed": -13.5}, "range_in_decades": 0.7, "log10_of_D_at_the_edge": "the same", "proton's_over_deuteron's_in_r²SCAN": 2.2}, "300 °C": {"log10_of_D_in_cm²/s": {"r²SCAN": -12.0, "DD-PBE0": -11.4, "HISS": -11.4}, "range_in_decades": 0.6, "log10_of_D_at_the_edge": {"r²SCAN": -12.0, "HISS": -11.4}, "proton's_over_deuteron's_in_r²SCAN": 1.8}, "400 °C": {"log10_of_D_in_cm²/s": {"r²SCAN": -10.5, "HSE06": -10.1, "DD-PBE0": -10.0, "HISS": -10.0, "HSE06, relaxed": -10.1}, "range_in_decades": 0.5, "log10_of_D_at_the_edge": "the same", "proton's_over_deuteron's_in_r²SCAN": 1.7}}, "Arrhenius_fit_of_D": {"activation_energy_eV": {"r²SCAN": 1.19, "HSE06": 1.11, "DD-PBE0": 1.1, "HISS": 1.12, "HSE06, relaxed": 1.11}, "log10_of_D0_in_cm²/s": {"r²SCAN": -1.6, "HSE06": -1.7, "DD-PBE0": -1.7, "HISS": -1.5, "HSE06, relaxed": -1.7}}, "notes": ["The defect was undone at 65 minima of charge +1, and the film gained under 0.05 eV at each.", "At 1 of these sites and saddles the modes failed, or didn't suit a minimum or a saddle, so the others' stand in."], "run_times": ["rough r²SCAN relaxations of a search, in our DFT code, 11 runs (171 atoms): 25 to 86 s each on 8 vCPUs (AMD EPYC, Intel Xeon).", "rough r²SCAN searches for saddles, from guesses or nudged elastic bands, with their descents, in our DFT code, 113 runs (172 atoms): 26 to 122 s each on one H200.", "rough r²SCAN searches for saddles, from guesses or nudged elastic bands, with their descents, in our DFT code, 7 runs (172 atoms): 49 to 62 s each on one H100.", "rough r²SCAN relaxations of a search, in our DFT code, 59 runs (171 atoms): 8 to 20 s each on one H200.", "rough r²SCAN relaxations of a search, in our DFT code (171 atoms): 13 s on one H100.", "rough r²SCAN searches for saddles, from guesses or nudged elastic bands, with their descents, in our DFT code, 40 runs (172 atoms): 57 to 784 s each on 8 vCPUs (AMD EPYC, Intel Xeon).", "r²SCAN relaxation and single point, in our DFT code, 7 runs (172 atoms): 13 to 21 s each on one H200.", "single points in HSE06, DD-PBE0, HISS, with the search for lower states, in our DFT code, 18 runs (172 atoms): 37 to 64 s each on one H200.", "HSE06 relaxation and single point, in our DFT code, 7 runs (172 atoms): 21 to 32 s each on one H200.", "the whole cell's rough r²SCAN force constants, by finite differences, in our DFT code, 18 runs (172 atoms): 119 to 172 s each on one H200.", "r²SCAN saddle search and single point, in our DFT code, 11 runs (172 atoms): 13 to 17 s each on one H200.", "HSE06 saddle search and single point, in our DFT code, 10 runs (172 atoms): 24 to 47 s each on one H200.", "HSE06 saddle search and single point, in our DFT code, 4 runs (172 atoms): 25 to 38 s each on one H100.", "the molecule H₂ in each method, in our DFT code (2 atoms): 43 s on one H200.", "r²SCAN saddle search and single point, in our DFT code, 3 runs (172 atoms): 216 to 425 s each on 8 vCPUs (AMD EPYC).", "single points in HSE06, DD-PBE0, HISS, with the search for lower states, in our DFT code, 3 runs (172 atoms): 40 to 57 s each on one H100.", "the whole cell's rough r²SCAN force constants, by finite differences, in our DFT code, 3 runs (172 atoms): 133 to 151 s each on one H100."]}